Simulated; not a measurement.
{"formula": "Sc2Ga2Al", "space_group": "P4/mbm", "property": "plasma frequency and Fermi velocity", "method": {"name": "r²SCAN", "program": "The DFT code and BoltzTraP2 26.3.1", "known_error": "In our tests on 28 metals, its plasma frequencies missed the measured ones by 13% in the median and were mostly too high, most of all in the magnets Fe and FeSn, at 1.7 and 2.6 times the measured."}, "notes": ["BoltzTraP2 interpolated the bands from 726 irreducible k-points. The sums over the Fermi surface are at 300 K, without spin–orbit coupling. The plasma frequency is Drude's, unscreened. All electrons are taken to have one mean free path λ, which isn't calculated. Correlations that make electrons heavier are left out."], "structure": {"cell": {"a": 6.703, "c": 4.141}, "sites": [["Sc", "4g", 0.1714, 0.6714, 0], ["Ga", "4h", 0.3691, 0.8691, 0.5], ["Al", "2b", 0, 0, 0.5]], "relaxed_in": "r²SCAN", "starting_structure": "a calculated one from the Alexandria database"}, "values": {"plasma_frequency_eV": 3.83, "rms_fermi_velocity_1e5_m_per_s": 4.6, "resistivity_times_mean_free_path_1e-16_ohm_m2": 16.3, "lowest_plasma_frequency_eV": 3.6, "highest_plasma_frequency_eV": 3.94, "resistivity_times_mean_free_path_along_best_axis_1e-16_ohm_m2": 15.8, "resistivity_times_mean_free_path_along_worst_axis_1e-16_ohm_m2": 17.2}, "ground_state": {"method": "r²SCAN", "program": "dft", "energy_above_hull_meV_per_atom": 0, "magnetic_order": "none"}, "notes_on_the_results": {"notes": ["The plasma frequency is 3.94 eV in the ab plane and 3.60 along c, with a root mean square of 3.83. On their own k-mesh, these sums have 0.49 states per eV and atom at the Fermi level.", "The resistivity times λ is 15.8 × 10⁻¹⁶ Ω m² in the ab plane and 17.2 along c, with a harmonic mean of 16.3."]}, "run_times": {"this_property": ["r²SCAN single point with band energies (10 atoms, 250 k-points, bands at 54 k-points): 13 s on 4 vCPUs (AMD EPYC).", "r²SCAN single point with band energies, 6 runs (10 atoms, 250 k-points): from 8 s (bands at 120 k-points) to 13 s (bands at 726 k-points) on 16 vCPUs (AMD EPYC), summing to 61 s.", "BoltzTraP2, band interpolation and Boltzmann transport, 4 runs (10 atoms, 7 bands): from 3 s (54 irreducible k-points) to 9 s (726 irreducible k-points) on 4 vCPUs (AMD EPYC), summing to 21 s.", "Together these used 19 vCPU-minutes."]}}